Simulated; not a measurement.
{"formula": "Na3AmSb2", "space_group": "P-3m1", "property": "band gap", "method": {"name": "HSE06, without phonons or spin–orbit coupling", "program": "dft", "known_error": "In our tests HSE06 closed several narrow gaps, of up to 0.3 eV, and an optical one of 0.75 eV. A zero can also be false where the real crystal has a lower symmetry."}, "notes": ["The run keeps the crystal's symmetry, so it could miss a gap that needs orbitals or charges to order.", "The remaining notes are on the crystal's structure and ground state.", "Nearly all the compounds of Am from which the hull is built are copies of like elements' compounds, so a missing competing phase is likelier than usual.", "A partly filled 5f shell has several states in r²SCAN, and a calculation can end in one that is up to 0.1 eV per atom above the lowest, with another gap and another ranking of the magnetic orders. In our tests, r²SCAN's volumes for metals with moments on americium ran from 4 to 15% too large. In our tests against measurement, r²SCAN bound trivalent americium too weakly, by about 0.8 eV for each Am atom, and tetravalent by 0.4. So it can make americium divalent where it really isn't.", "The ground state's moments on americium are the spins alone, without the orbital moments that spin–orbit coupling brings. In trivalent americium, the usual kind, the orbital moment cancels the spin, so americium may really have no moment.", "DFT can miss strong correlation in the 5f bands of americium, so the real states at the Fermi level may be quite different.", "r²SCAN+rVV10 can give a metal moments that are too large, or that the real one lacks, and can choose the wrong order."], "values": {"band_gap_eV": 0.0}, "structure": {"cell": {"a": 5.033, "c": 7.423}, "sites": [["Na", "1a", 0, 0, 0], ["Na", "2d", "1/3", "2/3", 0.1736], ["Am", "1b", 0, 0, 0.5], ["Sb", "2d", "1/3", "2/3", 0.7203]], "relaxed_in": "r²SCAN+rVV10", "starting_structure": "a guess, made by putting other elements into another crystal's structure, with its cell estimated from like compounds, by learned potentials and a fit to DFT's volumes"}, "ground_state": {"method": "r²SCAN+rVV10", "program": "dft", "energy_above_hull_meV_per_atom": 46, "band_gap_eV": 0.0, "band_gap_with_spin_orbit_eV": 0.0, "magnetic_order": "antiferromagnetic"}, "run_times": {"this_property": ["HSE06 single point with band energies (12 atoms, 54 k-points, bands at 2 k-points, spin-polarised): 5.2 min on 16 vCPUs (Intel Xeon).", "HSE06 single point with band energies (12 atoms, 54 k-points, bands at 2 k-points, spin-polarised): 3.5 min on 32 vCPUs (Intel Xeon).", "PBEsol+U single point, 3 runs (12 atoms, 9 k-points, spin-polarised): 7 s each on 4 vCPUs (Intel Xeon), summing to 21 s.", "PBEsol+U search for the lowest filling of the orbitals (12 atoms, 9 k-points, spin-polarised, light settings): 6 s on 4 vCPUs (Intel Xeon).", "Together these used 3.3 vCPU-hours."]}}